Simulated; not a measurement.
{"formula": "Ca5Al2Bi6", "space_group": "Pbam", "property": "relaxed structure and formation energy", "method": {"name": "r²SCAN+rVV10", "program": "dft"}, "notes": ["A learned potential took the relaxation's first steps, and DFT finished it. No distortion of lower symmetry was looked for, except any that an order of spins or orbitals brings, so the crystal may be unstable against one.", "The hull is built from a list of measured and predicted phases of these elements, in the same method. Most of those were relaxed by a learned potential and then loosely by DFT, which in a few left the potential's cell as it was.", "Without spin–orbit coupling, which lowers free atoms of Tl, Pb, Bi and Po, the cohesive energy is too high.", "A label such as Ca1 counts that element's sites, in the structure's order.", "A crystal with this formula and space group has been made, but this one began from another, predicted structure, and needn't have the same arrangement of atoms.", "The formation energy is relative to fcc Ca, fcc Al and rhombohedral Bi.", "Without spin–orbit coupling, the gap in r²SCAN+rVV10 of a compound of Pb, Bi or Po can be far wider than the real one, as it is in PbTe and Bi₂Te₃.", "With spin–orbit coupling a gap in r²SCAN+rVV10 is usually too narrow, so it needn't be nearer the real one than the gap without."], "caution": "Some of these results are doubtful; see the notes after them.", "values": {"formation_energy_eV_per_atom": -0.762, "energy_above_hull_meV_per_atom": 0, "cohesive_energy_eV_per_atom": 3.37, "band_gap_eV": 0.16, "gap_is_direct": true, "least_direct_gap_eV": 0.16, "density_g_per_cm3": 6.3, "volume_Å3_per_atom": 30.59, "magnetic_order": "none", "formation_energy_with_spin_orbit_eV_per_atom": -0.742, "band_gap_with_spin_orbit_eV": 0.0, "states_at_fermi_level_with_spin_orbit_per_eV_per_atom": null, "dimensions_of_bonding": 3, "is_polar": false, "nearest_neighbours_Å": {"Al–Bi": 2.76, "Ca–Bi": 3.19}, "neighbours": {"Ca1": "6 Bi (2 at 3.20 and 4 at 3.24 Å) and 2 Ca at 3.68 Å", "Ca2": "6 Bi at 3.19 to 3.27 Å, 1 Ca at 3.68 Å and 2 Al at 3.75 Å", "Ca3": "7 Bi at 3.30 to 3.56 Å and 2 Al at 3.59 Å", "Al": "4 Bi (1 at 2.76, 2 at 2.80 and 1 at 2.88 Å) and 4 Ca (2 at 3.59 and 2 at 3.75 Å)", "Bi1": "2 Al at 2.80 Å (109° apart) and 4 Ca at 3.19 to 3.44 Å", "Bi2": "1 Al at 2.88 Å, 1 Bi at 3.03 Å and 6 Ca (2 at 3.24, 2 at 3.33 and 2 at 3.56 Å)", "Bi3": "1 Al at 2.76 Å and 6 Ca (2 at 3.24, 2 at 3.26 and 2 at 3.30 Å)"}, "lowest_mixture_of_other_formulas": [{"formula": "Ca3AlBi3", "space_group": "Pnma", "share_of_atoms": 0.897, "formation_energy_eV_per_atom": -0.838, "structure_is_by_analogy": true}, {"formula": "Bi", "share_of_atoms": 0.077}, {"formula": "Al", "share_of_atoms": 0.026}], "energy_above_that_mixture_meV_per_atom": -10}, "structure": {"cell": {"a": 12.174, "b": 14.298, "c": 4.57}, "sites": [["Ca", "2a", 0, 0, 0], ["Ca", "4g", 0.0919, 0.2454, 0], ["Ca", "4g", 0.1698, 0.5186, 0], ["Al", "4h", 0.1674, 0.7119, 0.5], ["Bi", "4g", 0.1634, 0.8248, 0], ["Bi", "4h", 0.0313, 0.3973, 0.5], ["Bi", "4h", 0.155, 0.0917, 0.5]], "relaxed_in": "r²SCAN+rVV10", "before_relaxation": {"source": "a calculated one from the Alexandria database", "space_group": "Pbam", "cell": {"a": 12.29, "b": 14.479, "c": 4.629}, "sites": [["Ca", "2a", 0, 0, 0], ["Ca", "4g", 0.0913, 0.2451, 0], ["Ca", "4g", 0.1681, 0.5216, 0], ["Al", "4h", 0.1667, 0.712, 0.5], ["Bi", "4g", 0.1644, 0.8256, 0], ["Bi", "4h", 0.0329, 0.397, 0.5], ["Bi", "4h", 0.1546, 0.0909, 0.5]]}}, "notes_on_the_results": {"notes": ["The values with spin–orbit coupling rest on a further run, with no atom moved. All the others leave it out. In our tests on four compounds of Pb, formation energies lay 0.12 eV per atom below measured enthalpies on average without the coupling, and 0.03 below with it. Its states at the Fermi level have no value with spin–orbit coupling, since the mesh of k-points doesn't resolve so few.", "With a gap as narrow as this crystal's, r²SCAN+rVV10 can put the wrong valley lowest, as it does in Ge.", "Another structure of this formula, one from the Materials Project in space group Pbam too, lies 4 meV per atom above the crystal, which counts as a tie, and has nearly the same volume.", "No moments survive from a start with parallel spins.", "The band gap is direct, at a point near k = (0, 0.42, 0). Here k is in the reciprocal axes of the conventional cell.", "With spin–orbit coupling it has no gap, as the valence and conduction bands overlap by at least 0.06 eV."], "on_the_method": {"known_error": "On compounds with a large volume per atom in our tests, it missed measured formation enthalpies by 0.06 eV per atom and volumes by 1.7% on average. Its competing phases and elements may have used any of our builds. Put on one zero, their energies agreed within 0.13 meV per atom in nine of ten, but about one magnetic run in fifty ended in another state."}}, "run_times": {"relaxation_and_ground_state": ["The learned potential PET-MAD, first guess at the structure, which DFT may not use (26 atoms): 16 s on 4 vCPUs (Intel Xeon).", "r²SCAN+rVV10 single point, 3 runs (26 atoms): from 11 s (60 k-points) to 22 s (12 k-points, spin-polarised) on 16 vCPUs, summing to 47 s.", "r²SCAN+rVV10 single point, 2 runs (26 atoms, 20 k-points): 33 s (light settings) and 42 s on 4 vCPUs (Intel Xeon).", "r²SCAN+rVV10 relaxation (26 atoms, 24 k-points, 8 steps): 55 s on 16 vCPUs (Intel Xeon).", "r²SCAN+rVV10 single point with band energies, 3 runs (26 atoms, 32 k-points): from 20 s (bands at 13 k-points) to 58 s (bands at 70 k-points) on 16 vCPUs (Intel Xeon), summing to 1.7 min.", "r²SCAN+rVV10+SOC single point with band energies (26 atoms, 20 k-points, bands at 12 k-points): 31 s on 16 vCPUs (AMD EPYC).", "r²SCAN+rVV10+SOC single point with density of states (26 atoms, 24 k-points, 192-point k-mesh for the density of states): 3.3 min on 16 vCPUs (Intel Xeon).", "Together these used 2.0 vCPU-hours."]}}